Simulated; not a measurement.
{"formula": "Cs2NaErCl6", "space_group": "Fm-3m", "property": "point defect", "of": {"defect": "Er on Na's site"}, "method": {"name": "DD-RSH-CAM supercell at one k-point, with the atoms held where r²SCAN+rVV10 left them after a search in PBEsol, and corrected for its size, with the 4f electrons of Er held in the core, as many as Er³⁺ has", "program": "VASP 6.6.1, with our DFT code for the band gap and the permittivities, and pydefect 0.10.1 for the correction", "known_error": "This sort of defect wasn't checked systematically, but donors' levels deeper than 0.1 eV were 0.4 eV from measured ones on average, and anion vacancies' 0.2 eV; any level at which the 4f shell of Er gains or loses an electron is missing, and so is any charge that needs one."}, "notes": ["Charges from +2 to −4 were calculated, in a supercell of 50 atoms whose images lie 10.6 Å apart. There, at one mean-value k-point, away from Γ, VASP relaxed 27 defect structures with PBEsol, and then, with r²SCAN+rVV10, the best at each charge that the defect held. A relaxation stops, often at its first step in the second functional, once it is predicted to gain under 4 meV more in the first or 8 meV in the second, and that gain is counted. One that runs out of steps may have up to 50 meV left. The size correction (after Kumagai and Oba) uses a static permittivity of 7.1.", "VASP then ran DD-RSH-CAM on seven of the defect's structures and on the perfect cell, with the atoms held. Those are the states that were stable in r²SCAN or might become so, and the hybrid hasn't tested any other charge. The valence-band top is the perfect cell's highest level, moved by r²SCAN's step from its k-point to the true top, and the gap of 8.9 eV is DD-RSH-CAM's by our DFT code. The 4f electrons of Er are held in the core, so any band edge, level or trapping that they would bring is left out. DD-RSH-CAM's share of exact exchange falls from 100% at short range to 37% at long range, which is the inverse of the crystal's electronic permittivity, and is half way between at 0.4 Å.", "The remaining notes are on the crystal's structure and ground state.", "Er is calculated as trivalent, with its 4f electrons held in the core, so their moment and levels are left out. Its PAW file is pslibrary's, regenerated with an added f projector that was set by agreement with VASP.", "The gap in r²SCAN+rVV10 is usually too narrow, but the 4f levels that are left out, above all Pr's and Tb's, can really lie inside a wide gap, and make the real one narrower still."], "caution": "Some of these results are doubtful; see the notes after them.", "structure": {"cell": {"a": 10.59}, "sites": [["Cs", "8c", 0.25, 0.25, 0.25], ["Na", "4a", 0, 0, 0], ["Er", "4b", 0.5, 0.5, 0.5], ["Cl", "24e", 0.2555, 0, 0]], "relaxed_in": "r²SCAN+rVV10", "starting_structure": "a calculated one from the Materials Project"}, "values": {"stable_charges": null, "transition_levels": null}, "ground_state": {"method": "r²SCAN+rVV10", "program": "our DFT code", "energy_above_hull_meV_per_atom": 0, "magnetic_order_without_4f_moments": "none"}, "notes_on_the_results": {"notes": ["Its levels in DD-RSH-CAM aren't settled, since not every run finished soundly.", "Counting from the valence-band top, the study from r²SCAN+rVV10's energies, in HSE06's gap of 6.7 eV, has (+2/+1) at 5.00 eV; (+1/0) at 5.76 eV; (0/−1) at 6.26 eV. That puts (+2/+1) 1.72 eV, (+1/0) 0.96 eV and (0/−1) 0.46 eV below HSE06's conduction-band bottom.", "These further numbers aren't settled. By DD-RSH-CAM's own states, at +2, +1 and 0, (+2/+1) lies 2.54 eV below the conduction-band bottom, and (+1/0) lies 1.45 eV below the conduction-band bottom."]}, "run_times": {"this_property": ["Our DFT code, r²SCAN DFPT permittivity and Born charges with their ground state (10 atoms, 3×3×3 k-mesh, 4×4×4 k-mesh for the field's response in a reduced basis, 10×10×10 k-mesh for the sum of the electric susceptibility): 3.6 min on 4 vCPUs (AMD EPYC).", "Our DFT code, RPA@r²SCAN dielectric matrix at one q-point with its ground state (10 atoms, 4 k-points, 1,239 empty bands, 150 eV screening cutoff): 28 s on 16 vCPUs (AMD EPYC).", "Our DFT code, DD-RSH-CAM single point (10 atoms, 16 k-points): 19 s on 16 vCPUs (AMD EPYC).", "Our DFT code, r²SCAN single point, 2 runs (10 atoms): 7 s (3×3×3 k-mesh) and 7 s (5×5×5 k-mesh) on 4 vCPUs (AMD EPYC).", "Our DFT code, r²SCAN single point with band energies, 3 runs (10 atoms): from 7 s (3×3×3 k-mesh, bands at 2 k-points) to 10 s (3×3×3 k-mesh, bands at 20 k-points) on 4 vCPUs (AMD EPYC), summing to 26 s.", "Our DFT code, HSE06 single point (10 atoms, 16 k-points): 16 s on 16 vCPUs (AMD EPYC).", "Our DFT code, r²SCAN DFPT Γ-point phonons, permittivity and Born charges with their ground state (10 atoms, 3×3×3 k-mesh, 4×4×4 k-mesh for the field's response in a reduced basis, 10×10×10 k-mesh for the sum of the electric susceptibility): 4.0 min on 4 vCPUs (AMD EPYC).", "pydefect, finite-size charge corrections, 33 runs: 2 to 4 s each on 4 vCPUs, summing to 81 s.", "Its runs, timed or not, include those on the perfect crystal, and the semilocal search for the defect's structures."]}}